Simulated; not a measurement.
{"formula": "Mg2CoF6", "space_group": "R3", "property": "phonon spectrum", "method": {"name": "harmonic phonons by finite displacements in r²SCAN+U", "program": "The DFT code for the forces and phonopy 4.13 for the interpolation, with our own scripts for the force constants and sums", "known_error": "In our tests of r²SCAN on magnetic insulators, mostly with a U, the highest optical frequency at Γ, without any longitudinal shift, was typically 1% from the measured one and at worst 35% (17 crystals), and the entropy, which lacks the spins' part, up to 22% too low (4)."}, "notes": ["The force constants are from frozen waves at 4 distinct wavevectors, on a superlattice that is at least 10 Å across.", "The LO–TO splitting is from Born charges and ε∞ found by perturbation theory with PBEsol+U, on the crystal as relaxed in PBEsol+U, with a U of 3.32 eV on Co, so the longitudinal modes and the highest frequency are less sure than the rest.", "The optical frequencies at Γ are without the shift of the longitudinal modes.", "The sums over the modes are given whether or not the crystal survives to each temperature, and leave out anharmonicity, thermal expansion and the spins' part.", "An instability between the calculated wavevectors could be missed, as could a weak one to a uniform strain.", "The Debye temperature is that of a Debye spectrum with the same mean frequency, and can lie far from the usual one, which rests on the sound waves.", "The dispersion's lines are in the reciprocal axes of the conventional cell, and run from Γ up to the wave that doubles the primitive cell. A point with * is interpolated, which is least sure for the lowest branches, and can make a real mode imaginary. At ζ = 0 the longitudinal modes have their shift for that direction.", "Wavevectors q are in the reciprocal axes of the conventional cell.", "The remaining notes are on the crystal's structure and ground state.", "In our tests on five chlorides and bromides, the gap in r²SCAN with a U was up to 1.5 eV too narrow. We have tested no fluoride, whose gap may be several eV too narrow.", "r²SCAN+U can choose the wrong magnetic order, or give one to a crystal that really has none."], "caution": "The crystal's structure or ground state is in some doubt; see the notes after the results.", "values": {"has_imaginary_modes": false, "highest_frequency_cm-1": 587, "optical_frequencies_at_gamma_cm-1": [160, 171, 171, 229, 236, 236, 250, 270, 270, 283, 283, 304, 304, 329, 372, 372, 374, 417, 417, 449, 463, 476, 476, 510], "highest_longitudinal_frequency_at_gamma_cm-1": 587, "frequencies_at_zone_boundary_cm-1": {"q = (0, 1/2, 1)": [85, 107, 142, 150, 162, 175, 194, 202, 211, 237, 249, 258, 270, 289, 319, 331, 356, 366, 395, 415, 436, 437, 468, 474, 487, 500, 526], "q = (0, 0, 3/2)": [90, 90, 126, 158, 158, 170, 221, 221, 233, 253, 253, 254, 298, 298, 311, 311, 349, 354, 391, 391, 411, 411, 454, 470, 470, 542, 569], "q = (1/2, 0, 1/2)": [95, 107, 124, 154, 158, 182, 196, 210, 214, 235, 266, 275, 283, 286, 308, 322, 351, 364, 380, 403, 410, 431, 457, 474, 481, 518, 562]}, "dispersion_cm-1": {"(ζ, 0, 0)": {"ζ = 0": [0, 0, 0, 160, 171, 172, 229, 236, 245, 250, 270, 274, 283, 288, 304, 312, 329, 372, 373, 374, 417, 449, 456, 463, 476, 510, 587], "ζ = 3/4*": [86, 96, 126, 151, 156, 171, 211, 222, 235, 239, 252, 264, 280, 292, 310, 320, 340, 374, 387, 402, 412, 430, 461, 472, 476, 528, 551], "ζ = 3/2": [85, 107, 142, 150, 162, 175, 194, 202, 211, 237, 249, 258, 270, 289, 319, 331, 356, 366, 395, 415, 436, 437, 468, 474, 487, 500, 526]}, "(ζ, ζ, 0)": {"ζ = 0": [0, 0, 0, 160, 171, 172, 229, 236, 245, 250, 270, 274, 283, 288, 304, 312, 329, 372, 373, 374, 417, 449, 456, 463, 476, 510, 587], "ζ = 1/3*": [104, 117, 125, 147, 152, 174, 188, 201, 220, 240, 259, 265, 280, 293, 318, 322, 347, 360, 391, 409, 421, 437, 469, 473, 486, 518, 531], "ζ = 1/2": [85, 107, 142, 150, 162, 175, 194, 202, 211, 237, 249, 258, 270, 289, 319, 331, 356, 366, 395, 415, 436, 437, 468, 474, 487, 500, 526]}, "(0, 0, ζ)": {"ζ = 0": [0, 0, 0, 167, 171, 171, 231, 236, 236, 264, 270, 270, 283, 283, 304, 304, 336, 372, 372, 414, 417, 417, 455, 476, 476, 508, 572], "ζ = 3/4*": [58, 60, 96, 156, 160, 177, 228, 230, 235, 249, 262, 263, 283, 287, 305, 331, 339, 368, 387, 388, 412, 416, 453, 473, 474, 527, 571], "ζ = 3/2": [90, 90, 126, 158, 158, 170, 221, 221, 233, 253, 253, 254, 298, 298, 311, 311, 349, 354, 391, 391, 411, 411, 454, 470, 470, 542, 569]}}, "density_of_states": {"bin_width_cm-1": 40, "percent_of_modes": [0, 2, 6, 8, 8, 11, 11, 10, 7, 8, 9, 10, 4, 4, 1]}, "mean_frequency_cm-1": 305, "mean_frequency_by_element_cm-1": {"Mg": 347, "Co": 218, "F": 305}, "debye_temperature_of_the_mean_frequency_K": 585, "widest_gap_cm-1": 8, "branch_groups": [{"branches": 25, "range_cm-1": [0, 491], "kinetic_energy_percent": {"F": 67, "Mg": 22, "Co": 12}}, {"branches": 2, "range_cm-1": [499, 587], "kinetic_energy_percent": {"F": 65, "Mg": 31}}], "zero_point_energy_meV_per_atom": 56.7, "vibrational_free_energy_meV_per_atom": {"50 K": 57, "100 K": 55, "200 K": 46, "298 K": 29, "600 K": -62, "1000 K": -240}, "vibrational_entropy_J_per_K_mol_atoms": {"50 K": 1.0, "100 K": 4.4, "200 K": 13.1, "298 K": 20.6, "600 K": 36.3, "1000 K": 48.6}, "isochoric_heat_capacity_J_per_K_mol_atoms": {"50 K": 2.4, "100 K": 8.3, "200 K": 16.8, "298 K": 20.5, "600 K": 23.7, "1000 K": 24.5}, "isochoric_specific_heat_at_298_K_J_per_g_K": 0.833, "mean_on_site_force_constant_N_per_m": {"Mg": 198, "Co": 214, "F": 122}, "rms_displacement_along_one_axis_at_298_K_Å": {"Mg": 0.086, "Co": 0.084, "F": 0.1}, "rms_displacement_along_one_axis_at_0_K_Å": {"Mg": 0.051, "Co": 0.042, "F": 0.061}, "rms_displacement_by_axis_at_298_K_Å": {"Mg": {"c": 0.085, "perpendicular to c": 0.087}, "Co": {"c": 0.094, "perpendicular to c": 0.078}, "F": {"c": 0.101, "perpendicular to c": 0.099}}}, "structure": {"cell": {"a": 5.173, "c": 13.943}, "sites": [["Mg", "3a", 0, 0, 0], ["Mg", "3a", 0, 0, 0.198], ["Co", "3a", 0, 0, 0.5049], ["F", "9b", 0.0115, 0.3399, 0.5916], ["F", "9b", 0.0308, 0.6286, 0.7666]], "relaxed_in": "r²SCAN+U (U = 2.3 eV on Co)", "starting_structure": "a calculated one from the Alexandria database"}, "ground_state": {"method": "r²SCAN+U", "program": "dft", "energy_above_hull_meV_per_atom": 85, "magnetic_order": "ferromagnetic", "kind_of_order_is_decided_in_this_method": false}, "notes_on_the_results": {"notes": ["The zone's boundary is listed only where a wave doubles the cell. The softest mode there has 48% of its kinetic energy on Co, 36% on F and 16% on Mg. Co moves furthest.", "The forces are those of its calculated ferromagnetic order at 0 K.", "The remaining notes are on the crystal's structure and ground state.", "The magnetic order is undecided, since the lowest states are too close to rank with confidence."]}, "run_times": {"this_property": ["r²SCAN+U single point, 19 runs (9 atoms, 128 k-points, spin-polarised): 20 to 67 s each on 4 vCPUs (Intel Xeon), summing to 16 min.", "r²SCAN+U single point, 63 runs (18 atoms, 64 k-points, spin-polarised): 15 to 45 s each on 16 vCPUs, summing to 26 min.", "PBEsol+U single point, 5 runs (9 atoms, spin-polarised): from 5 s (4×4×4 k-mesh, light settings) to 21 s (7×7×7 k-mesh) on 4 vCPUs (Intel Xeon), summing to 65 s.", "PBEsol+U search for the lowest filling of the orbitals, 2 runs (9 atoms, spin-polarised, light settings): 7 s (25 k-points) and 13 s (3×3×3 k-mesh) on 4 vCPUs (Intel Xeon).", "PBEsol+U relaxation (9 atoms, 98 k-points, spin-polarised, 6 steps): 26 s on 4 vCPUs (Intel Xeon).", "PBEsol+U single point with band energies, 2 runs (9 atoms, 7×7×7 k-mesh, spin-polarised): 28 s (bands at 33 k-points) and 34 s (bands at 93 k-points) on 4 vCPUs (Intel Xeon).", "PBEsol+U DFPT permittivity and Born charges with their ground state (9 atoms, 98 k-points, spin-polarised): 73 s on 16 vCPUs (Intel Xeon).", "phonopy, phonon spectrum and thermal properties from given force constants (9 atoms): 4 s on 4 vCPUs (Intel Xeon).", "phonopy, phonon density of states from given force constants (9 atoms): 3 s on 4 vCPUs (Intel Xeon).", "phonopy, phonon dispersion from given force constants (9 atoms): 1 s on 4 vCPUs (Intel Xeon).", "Together these used 8.5 vCPU-hours."]}}